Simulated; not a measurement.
{"material": "amorphous SiO₂/largely crystalline HfO₂ with an oxide layer of 50% La and 50% Pr", "family": "dipole layers between amorphous silica and largely crystalline hafnia", "design": {"dopant": "Pr", "codopant": "La", "share": 50}, "added_cations_1e14_per_cm2": {"La": 3.63, "Pr": 3.63}, "method": "Learned potentials made this structure. NEP89 quenched the two films, and PET-MAD relaxed them, and then, with every mass set to 25 u, melted the middle of the stack at 5000 K, held it at 3200 K for 4.5 ps, cooled it to 1400 K in 9 ps and then to 100 K, and relaxed it. r²SCAN in our DFT code at 500 eV (PAW, Γ point, dipole correction) then relaxed it for up to 12 steps, towards 0.12 eV/Å. Atoms tagged 0 stayed where the potentials put them, and those tagged 2 moved as one body. The undoped stacks' and crystalline oxides' values were calculated beforehand in our DFT code, with the same PAW files. A threshold shift is the vacuum step of a blank, which is the same stack with a layer of HfO₂, less this stack's. The learned potential is poor for open 4f shells, so it melted La in place of Pr, and only the DFT relaxation tells the two apart. There Pr is trivalent, with its 4f electrons held in the core, so their levels are left out of the gap.", "check_against_measurements": "This method missed its check: for six elements, differences between mean shifts were 0.32 V off, where 0.25 was allowed and predicting no change gives 0.44. That supports a large change's direction, and not its size. The other quantities are unchecked. No measured shift was compared for Pr.", "limits": "There is no silicon channel, gate metal or fixed charge, and the layer was put at the interface by hand. The potentials have no explicit long-range electrostatics. PET-MAD's energies favour large dipoles more than r²SCAN's do, so it probably exaggerates differences between layers. The slab's free faces can set its gap. The melt's height is fixed by an assumed volume for each oxide, which the added thickness mostly repeats.", "note": "This is one small glass. Its step scatters from glass to glass by 0.6 to 1.2 V, depending on the layer, so only the mean of many is a prediction. A state's shares are as our DFT code divides it among the atoms, and another division would give other shares.", "caution": "Some of these results are doubtful; see the notes after them.", "zero_of_the_shifts": "The blank only adds HfO₂ to HfO₂, which should shift nothing, yet its vacuum step lies 0.26 ± 0.05 V from that of the stack with no layer, for an unknown cause. So the zero of these shifts is unsure by about that much, and those from the blank were mostly more negative than the measured ones.", "threshold_shift_of_all_cells_V": {"mean": -0.665, "standard_error": 0.074, "cells": 126, "mean_from_the_stack_with_no_layer": -0.4}, "r2SCAN": {"vacuum_step_hafnia_less_silica_eV": -1.175, "slab_gap_eV": 4.144, "highest_filled_state_shares": {"O": 0.93, "Si": 0.0, "Hf": 0.02, "La": 0.03, "Pr": 0.01}, "lowest_empty_state_shares": {"O": 0.41, "Si": 0.0, "Hf": 0.57, "La": 0.02, "Pr": 0.0}, "threshold_shift_V": -0.451, "largest_force_left_eV_per_angstrom": 0.085, "dopants": {"La": {"effective_coordination_number": 5.8, "oxygen_bond_angstrom": 2.457, "share_of_its_oxygens_on_Si": 0.21, "share_of_its_oxygens_on_Hf": 0.74}, "Pr": {"effective_coordination_number": 5.04, "oxygen_bond_angstrom": 2.395, "share_of_its_oxygens_on_Si": 0.39, "share_of_its_oxygens_on_Hf": 0.56}}, "Si_O_Si_bridges": 43, "oxygens_on_one_Si": 10, "O_O_bonds": 0}, "structure_from_the_learned_potentials": {"cell_angstrom": [10.5, 10.5, 30.0], "elements": "O Si O O O O O O O O O O O Si Si Si O O Si Si O O O O Si Si O Si Si O Si O Si O O O O Si O Si Si O O O Si O O O O O Si O O O O O O O Si O Si O Si O O Si Si Si Si O O O O Hf O O O Hf O O O Hf O O Hf O O Hf Hf O O Hf O O O O Hf O O O O Hf Hf O Hf O Hf Hf O Hf O O O Hf O O Hf O O Hf O O O Hf Hf O Hf O O O O Hf Hf O O Hf O O O O O Hf O O O O La Pr Pr O O O O O La La O O Pr La O O O Pr", "tags": "10011000111011110011001000001110011011000111110101101001111000011100110012112122211122112221111112212122222121121222112122112111221221122111222111111111111111111111", "positions_angstrom": [[7.326, 5.097, 16.74], [8.002, 7.991, 6.283], [7.133, 3.147, 7.654], [7.891, 6.592, 9.736], [0.54, 4.402, 9.764], [8.863, 3.274, 5.746], [6.727, 7.056, 5.896], [1.797, 2.548, 8.733], [9.13, 8.125, 12.793], [4.699, 4.824, 12.741], [1.477, 6.741, 10.687], [3.029, 1.208, 6.819], [6.62, 0.933, 12.616], [7.002, 3.633, 16.111], [8.407, 3.972, 13.403], [3.183, 4.224, 12.75], [7.755, 9.486, 5.622], [6.931, 1.698, 5.397], [5.737, 4.176, 11.696], [2.148, 8.023, 11.407], [6.109, 5.636, 8.029], [7.339, 0.576, 7.758], [8.978, 5.5, 13.552], [2.779, 5.827, 8.635], [5.842, 5.8, 6.442], [6.678, 1.872, 8.524], [9.803, 2.257, 8.202], [6.895, 0.259, 6.199], [4.59, 9.174, 9.814], [3.34, 2.685, 13.268], [8.982, 7.082, 14.064], [10.271, 7.116, 8.414], [10.006, 3.238, 6.884], [0.916, 9.066, 11.74], [5.201, 2.701, 11.228], [5.298, 10.439, 6.201], [5.811, 5.227, 10.482], [6.057, 1.284, 11.195], [10.113, 4.796, 7.329], [2.876, 5.554, 7.035], [8.895, 7.682, 9.073], [7.15, 1.719, 10.047], [9.414, 2.892, 12.771], [5.211, 10.422, 10.699], [9.795, 9.143, 11.7], [0.839, 1.25, 13.401], [8.03, 8.326, 7.868], [2.622, 4.509, 11.24], [1.516, 6.285, 6.45], [3.15, 8.858, 10.459], [10.225, 1.563, 12.304], [4.183, 9.732, 8.367], [7.302, 2.561, 17.339], [0.881, 2.665, 6.234], [4.234, 6.1, 6.312], [9.267, 8.761, 10.221], [9.355, 0.152, 12.133], [2.947, 7.76, 12.743], [1.886, 5.327, 10.011], [3.01, 3.944, 6.842], [10.464, 6.344, 6.99], [6.355, 4.455, 5.627], [4.367, 0.51, 7.405], [7.148, 4.042, 12.434], [0.205, 1.915, 10.771], [6.295, 6.37, 9.471], [2.219, 2.569, 7.153], [7.271, 3.165, 6.041], [0.366, 2.782, 9.433], [5.504, 7.81, 9.694], [9.401, 7.14, 5.984], [5.075, 1.674, 8.307], [7.686, 10.2, 19.578], [9.153, 10.071, 24.175], [3.422, 9.837, 19.95], [0.377, 10.003, 20.193], [5.653, 8.608, 22.781], [9.487, 5.902, 20.241], [2.153, 0.83, 22.595], [2.154, 3.356, 22.783], [7.404, 0.865, 24.55], [3.623, 3.318, 15.366], [5.731, 3.957, 19.511], [9.524, 6.996, 18.54], [7.402, 7.489, 23.071], [3.901, 6.115, 24.542], [9.296, 4.351, 18.74], [4.124, 2.847, 19.021], [2.154, 10.073, 24.176], [3.904, 8.923, 24.602], [9.151, 0.825, 22.592], [7.938, 0.404, 17.498], [7.652, 5.068, 20.467], [7.667, 2.121, 20.916], [1.731, 5.77, 16.689], [7.01, 7.539, 20.882], [7.599, 3.335, 19.331], [3.903, 0.865, 24.546], [2.153, 8.606, 22.784], [3.795, 4.071, 17.253], [5.654, 6.082, 22.59], [2.223, 6.265, 20.538], [3.903, 2.24, 23.076], [9.153, 3.351, 22.786], [5.653, 4.824, 24.172], [7.4, 3.675, 24.601], [3.902, 7.491, 23.073], [0.408, 3.034, 19.03], [7.402, 8.923, 24.598], [3.445, 6.112, 17.716], [3.77, 2.048, 20.938], [0.404, 3.672, 24.601], [0.471, 3.012, 17.017], [5.654, 10.074, 24.175], [9.155, 8.602, 22.783], [0.4, 6.113, 24.551], [9.17, 0.624, 20.529], [6.543, 9.615, 16.913], [9.156, 6.075, 22.59], [2.203, 0.709, 20.489], [2.147, 6.079, 22.592], [3.904, 3.674, 24.601], [0.741, 4.788, 20.172], [0.455, 8.656, 18.685], [0.403, 7.486, 23.076], [2.107, 7.291, 18.825], [5.715, 5.99, 20.403], [9.439, 9.553, 17.623], [0.404, 8.922, 24.603], [7.402, 6.116, 24.542], [8.595, 0.616, 15.638], [2.153, 4.823, 24.174], [7.402, 2.238, 23.076], [0.384, 7.313, 20.912], [3.484, 5.027, 19.65], [0.404, 2.237, 23.075], [5.653, 3.357, 22.781], [2.006, 9.654, 14.898], [1.612, 9.769, 17.572], [0.348, 2.006, 20.914], [5.656, 0.831, 22.594], [9.153, 4.822, 24.175], [0.401, 0.863, 24.547], [4.024, 7.232, 21.023], [5.431, 6.757, 18.577], [9.265, 1.731, 18.832], [0.556, 0.672, 15.916], [3.096, 0.272, 13.294], [7.315, 7.404, 17.306], [2.938, 1.582, 15.802], [3.901, 7.547, 16.426], [10.252, 7.087, 15.059], [2.554, 4.829, 14.14], [7.676, 7.587, 14.87], [3.952, 10.043, 16.836], [5.579, 9.766, 20.504], [5.607, 3.303, 15.371], [8.183, 3.491, 14.948], [10.105, 5.036, 16.456], [2.155, 7.313, 14.842], [2.17, 2.02, 18.917], [4.819, 10.178, 14.663], [5.032, 1.222, 18.452], [7.031, 9.989, 14.305]]}, "structure_after_r2SCAN": {"cell_angstrom": [10.5, 10.5, 30.0], "elements": "O Si O O O O O O O O O O O Si Si Si O O Si Si O O O O Si Si O Si Si O Si O Si O O O O Si O Si Si O O O Si O O O O O Si O O O O O O O Si O Si O Si O O Si Si Si Si O O O O Hf O O O Hf O O O Hf O O Hf O O Hf Hf O O Hf O O O O Hf O O O O Hf Hf O Hf O Hf Hf O Hf O O O Hf O O Hf O O Hf O O O Hf Hf O Hf O O O O Hf Hf O O Hf O O O O O Hf O O O O La Pr Pr O O O O O La La O O Pr La O O O Pr", "tags": "10011000111011110011001000001110011011000111110101101001111000011100110012112122211122112221111112212122222121121222112122112111221221122111222111111111111111111111", "positions_angstrom": [[7.113, 5.03, 16.656], [8.002, 7.991, 6.283], [7.133, 3.147, 7.654], [7.883, 6.592, 9.733], [0.501, 4.41, 9.735], [8.863, 3.274, 5.746], [6.727, 7.056, 5.896], [1.797, 2.548, 8.733], [9.07, 8.148, 12.793], [4.608, 4.753, 12.693], [1.458, 6.717, 10.696], [3.029, 1.208, 6.819], [6.579, 0.933, 12.61], [6.813, 3.576, 15.996], [8.308, 3.959, 13.328], [3.111, 4.11, 12.659], [7.755, 9.486, 5.622], [6.931, 1.698, 5.397], [5.652, 4.14, 11.638], [2.115, 8.026, 11.375], [6.109, 5.636, 8.029], [7.339, 0.576, 7.758], [8.841, 5.501, 13.411], [2.779, 5.827, 8.635], [5.842, 5.8, 6.442], [6.678, 1.872, 8.524], [9.803, 2.257, 8.202], [6.895, 0.259, 6.199], [4.57, 9.163, 9.81], [3.25, 2.565, 13.143], [8.816, 7.046, 14.006], [10.271, 7.116, 8.414], [10.006, 3.238, 6.884], [0.872, 9.065, 11.722], [5.137, 2.672, 11.139], [5.298, 10.439, 6.201], [5.763, 5.24, 10.473], [6.019, 1.272, 11.189], [10.113, 4.796, 7.329], [2.876, 5.554, 7.035], [8.895, 7.682, 9.073], [7.134, 1.7, 10.049], [9.348, 2.906, 12.713], [5.191, 10.394, 10.7], [9.744, 9.152, 11.692], [0.709, 1.228, 13.406], [8.03, 8.326, 7.868], [2.598, 4.438, 11.147], [1.516, 6.285, 6.45], [3.105, 8.851, 10.41], [10.145, 1.566, 12.272], [4.183, 9.732, 8.367], [7.068, 2.477, 17.207], [0.881, 2.665, 6.234], [4.234, 6.1, 6.312], [9.249, 8.763, 10.209], [9.287, 0.164, 12.056], [2.91, 7.838, 12.726], [1.86, 5.316, 9.981], [3.01, 3.944, 6.842], [10.464, 6.344, 6.99], [6.355, 4.455, 5.627], [4.367, 0.51, 7.405], [7.057, 3.965, 12.362], [0.212, 1.922, 10.77], [6.285, 6.37, 9.471], [2.219, 2.569, 7.153], [7.271, 3.165, 6.041], [0.36, 2.785, 9.429], [5.489, 7.805, 9.695], [9.401, 7.14, 5.984], [5.075, 1.674, 8.307], [7.401, 10.024, 19.471], [8.848, 9.897, 24.05], [3.132, 9.694, 19.816], [0.086, 9.842, 20.083], [5.348, 8.433, 22.656], [9.178, 5.74, 20.133], [1.848, 0.656, 22.47], [1.849, 3.181, 22.658], [7.099, 0.69, 24.426], [3.443, 3.203, 15.258], [5.42, 3.827, 19.421], [9.25, 6.783, 18.374], [7.097, 7.314, 22.946], [3.596, 5.941, 24.418], [8.988, 4.173, 18.677], [3.833, 2.696, 18.904], [1.849, 9.898, 24.051], [3.599, 8.749, 24.478], [8.846, 0.65, 22.467], [7.668, 0.293, 17.386], [7.349, 4.902, 20.368], [7.366, 1.948, 20.793], [1.518, 5.608, 16.544], [6.753, 7.371, 20.772], [7.272, 3.182, 19.231], [3.598, 0.691, 24.421], [1.848, 8.431, 22.659], [3.601, 3.931, 17.138], [5.349, 5.907, 22.465], [1.921, 6.117, 20.405], [3.598, 2.066, 22.951], [8.848, 3.176, 22.662], [5.348, 4.65, 24.047], [7.095, 3.5, 24.476], [3.597, 7.317, 22.948], [0.109, 2.879, 18.931], [7.097, 8.748, 24.473], [3.178, 5.965, 17.598], [3.466, 1.888, 20.819], [0.1, 3.498, 24.476], [0.192, 2.91, 16.934], [5.349, 9.899, 24.05], [8.85, 8.428, 22.658], [0.096, 5.939, 24.426], [8.879, 0.457, 20.41], [6.273, 9.508, 16.788], [8.852, 5.9, 22.465], [1.904, 0.555, 20.36], [1.842, 5.905, 22.468], [3.599, 3.5, 24.476], [0.446, 4.639, 20.055], [0.164, 8.517, 18.562], [0.098, 7.311, 22.952], [1.806, 7.136, 18.691], [5.433, 5.851, 20.279], [9.104, 9.35, 17.532], [0.099, 8.747, 24.478], [7.098, 5.942, 24.418], [8.357, 0.501, 15.556], [1.848, 4.649, 24.049], [7.097, 2.063, 22.952], [0.071, 7.154, 20.785], [3.166, 4.875, 19.508], [0.099, 2.062, 22.95], [5.348, 3.183, 22.656], [1.791, 9.518, 14.877], [1.315, 9.665, 17.514], [0.052, 1.842, 20.798], [5.351, 0.657, 22.469], [8.848, 4.648, 24.05], [0.096, 0.688, 24.422], [3.725, 7.069, 20.899], [5.199, 6.655, 18.467], [8.985, 1.55, 18.707], [0.341, 0.598, 15.844], [2.881, 0.146, 13.245], [7.103, 7.342, 17.211], [2.737, 1.472, 15.681], [3.624, 7.419, 16.326], [10.023, 7.005, 15.071], [2.427, 4.711, 14.022], [7.464, 7.522, 14.748], [3.702, 9.896, 16.71], [5.288, 9.631, 20.377], [5.438, 3.247, 15.233], [8.064, 3.502, 14.882], [9.806, 4.977, 16.479], [1.933, 7.178, 14.732], [1.884, 1.872, 18.794], [4.614, 10.081, 14.571], [4.821, 1.107, 18.375], [6.809, 9.86, 14.238]]}, "notes_on_the_results": {"known_limit": "Where our DFT code holds a lanthanide's 4f shell in the core, it uses pslibrary's PAW files with an added f projector. That projector was set by agreement with VASP, so a repeat in VASP isn't wholly independent. "}, "run_times": ["melt and quench of 2 cells with the learned potential PET-MAD, 64 runs (164 atoms): 2,612 to 6,873 s each on 4 vCPUs (AMD EPYC, Intel Xeon).", "r²SCAN relaxation in our DFT code, 126 runs (164 atoms): 172 to 1,145 s each on 16 vCPUs (AMD EPYC, Intel Xeon).", "HSE06 single point in our DFT code, 4 runs (164 atoms): 485 to 807 s each on 16 vCPUs (AMD EPYC, Intel Xeon)."]}